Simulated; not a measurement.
{"formula": "HgCd3O4", "space_group": "Pmn2_1", "property": "dielectric response", "method": {"name": "r²SCAN perturbation theory, at 0 K", "program": "dft", "known_error": "In our tests against measurements, in r²SCAN, electronic permittivities were typically 5% off (81 crystals)."}, "notes": ["HSE06, or a U, can also open a gap in a crystal that is really a metal, and an insulator's response then doesn't apply to it.", "The remaining notes are on the crystal's structure and ground state.", "The ground state's two gaps alone don't show whether spin–orbit coupling has inverted the bands."], "caution": "The crystal's structure or ground state is in some doubt; see the notes after the results.", "values": {"static_permittivity": null, "electronic_permittivity": null, "ionic_permittivity": null, "refractive_index": null, "principal_refractive_indices": null, "birefringence": null, "reflectance_below_the_gap": null, "electronic_polarisability_Å3_per_formula_unit": null, "static_permittivity_tensor": null, "electronic_permittivity_tensor": null, "born_charges_e": null, "infrared_active_frequencies_cm-1": null, "permittivity_that_each_adds": null, "other_optical_frequencies_cm-1": null, "highest_polar_longitudinal_frequency_cm-1": null}, "structure": {"cell": {"a": 7.36, "b": 6.37, "c": 5.66}, "sites": [["Hg", "2a", 0, 0.1674, 0], ["Cd", "2a", 0, 0.835, 0.4926], ["Cd", "4b", 0.2489, 0.3326, 0.4929], ["O", "2a", 0, 0.1661, 0.589], ["O", "2a", 0, 0.8243, 0.1002], ["O", "4b", 0.2434, 0.6626, 0.6007]], "relaxed_in": "r²SCAN", "starting_structure": "a calculated one from the Alexandria database"}, "ground_state": {"method": "r²SCAN", "program": "dft", "energy_above_hull_meV_per_atom": 113, "magnetic_order": "none"}, "notes_on_the_results": {"notes": ["No permittivity is given. In r²SCAN the crystal has no gap, so it screens a steady field completely.", "The crystal has no gap in r²SCAN, and a separate run found one of 0.60 eV in HSE06. Band gap in HSE06, with spin–orbit coupling: 0.55 eV, against 0.60 eV without it.", "The remaining notes are on the crystal's structure and ground state.", "The ground state's bands, in r²SCAN, touch or overlap only slightly, and that functional can close a real gap."]}}